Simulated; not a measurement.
{"formula": "KC6OF5·2H2O", "space_group": "C2/c", "property": "Bader charges", "method": {"name": "r²SCAN+rVV10, with Bader's analysis of the density", "program": "our DFT code", "known_error": "In our tests on over 100 crystals, our DFT code's and VASP's mean charges of an element differed by 0.01 e in the median, and by about 0.3 e at most, in perchlorates, where our DFT code's match a calculation with all the electrons."}, "notes": ["Sites are numbered by element in the order of the structure's list, and are given only where an element's atoms differ by 0.05 e or more.", "A Bader charge is not an oxidation state: in a salt it's usually smaller, and in an alloy it also counts how the atoms share the space.", "Our own script averages the atoms' charges, and gives any maximum of the density on a bond between two like atoms of a non-metal or metalloid to those atoms.", "The remaining notes are on the crystal's structure and ground state.", "The gap in r²SCAN+rVV10 is typically 20 to 30% too narrow, by our tests."], "values": {"mean_charges_e": {"K": 0.9, "H": 0.62, "C": 0.63, "O": -1.26, "F": -0.67}, "charges_of_unlike_sites_e": {"C1": 0.86, "C2": 0.61, "C3": 0.6, "C4": 0.56}, "mean_basin_volumes_Å3": {"K": 19.7, "H": 1.8, "C": 7.7, "O": 18.0, "F": 15.7}}, "structure": {"cell": {"a": 9.208, "b": 18.147, "c": 6.775, "beta": 132.77}, "sites": [["K", "4e", 0, 0.0684, 0.25], ["H", "8f", 0.1616, 0.4772, 0.7464], ["H", "8f", 0.1628, 0.4634, 0.0833], ["C", "4e", 0, 0.6471, 0.25], ["C", "4e", 0, 0.8041, 0.25], ["C", "8f", 0.0674, 0.2348, 0.6496], ["C", "8f", 0.0682, 0.311, 0.6517], ["O", "4e", 0, 0.5752, 0.25], ["O", "8f", 0.2496, 0.4895, 0.2552], ["F", "4e", 0, 0.8781, 0.25], ["F", "8f", 0.135, 0.1981, 0.5538], ["F", "8f", 0.1404, 0.3467, 0.5602]], "relaxed_in": "r²SCAN+rVV10", "starting_structure": "a calculated one from the Materials Cloud three-dimensional crystals database, as copied in the data set Massive Atomic Diversity"}, "ground_state": {"method": "r²SCAN+rVV10", "program": "our DFT code", "energy_above_hull_meV_per_atom": 336, "magnetic_order": "none"}, "run_times": {"this_property": ["Our DFT code, r²SCAN+rVV10 single point with Bader charges (38 atoms, 96 k-points): 26 s on 16 vCPUs (AMD EPYC)."]}}